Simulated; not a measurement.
{"material": "amorphous SiO₂/largely crystalline HfO₂ with an oxide layer of 75% Sn and 25% Na", "family": "dipole layers between amorphous silica and largely crystalline hafnia", "design": {"dopant": "Na", "codopant": "Sn", "share": 75}, "added_cations_1e14_per_cm2": {"Na": 1.81, "Sn": 5.44}, "method": "Learned potentials made this structure. NEP89 quenched the two films, and PET-MAD relaxed them, and then, with every mass set to 25 u, melted the middle of the stack at 5000 K, held it at 3200 K for 4.5 ps, cooled it to 1400 K in 9 ps and then to 100 K, and relaxed it. r²SCAN at 500 eV (PAW, Γ point, dipole correction) then relaxed it for up to 12 steps, towards 0.12 eV/Å. Atoms tagged 0 stayed where the potentials put them, and those tagged 2 moved as one body. The undoped stacks' and crystalline oxides' values were calculated beforehand in the DFT code, with the same PAW files. A threshold shift is the vacuum step of a blank, which is the same stack with a layer of HfO₂, less this stack's.", "check_against_measurements": "This method missed its check: for six elements, differences between mean shifts were 0.32 V off, where 0.25 was allowed and predicting no change gives 0.44. That supports a large change's direction, and not its size. The other quantities are unchecked. No measured shift was compared for Na. No measured shift was compared for Sn.", "limits": "There is no silicon channel, gate metal or fixed charge, and the layer was put at the interface by hand. The potentials have no explicit long-range electrostatics. PET-MAD's energies favour large dipoles more than r²SCAN's do, so it probably exaggerates differences between layers. The slab's free faces can set its gap. The melt's height is fixed by an assumed volume for each oxide, which the added thickness mostly repeats.", "note": "This is one small glass. Its step scatters from glass to glass by 0.6 to 1.2 V, depending on the layer, so only the mean of many is a prediction. A state's shares are as the DFT code divides it among the atoms, and another division would give other shares.", "zero_of_the_shifts": "The blank only adds HfO₂ to HfO₂, which should shift nothing, yet its vacuum step lies 0.26 ± 0.05 V from that of the stack with no layer, for an unknown cause. So the zero of these shifts is unsure by about that much, and those from the blank were mostly more negative than the measured ones.", "threshold_shift_of_all_cells_V": {"mean": -0.454, "standard_error": 0.077, "cells": 123, "mean_from_the_stack_with_no_layer": -0.196}, "r2SCAN": {"vacuum_step_hafnia_less_silica_eV": -0.247, "slab_gap_eV": 2.603, "highest_filled_state_shares": {"O": 0.95, "Si": 0.0, "Hf": 0.05, "Sn": 0.0, "Na": 0.0}, "lowest_empty_state_shares": {"O": 0.58, "Si": 0.03, "Hf": 0.04, "Sn": 0.31, "Na": 0.03}, "threshold_shift_V": -1.273, "largest_force_left_eV_per_angstrom": 0.325, "dopants": {"Na": {"effective_coordination_number": 3.66, "oxygen_bond_angstrom": 2.371, "share_of_its_oxygens_on_Si": 0.62, "share_of_its_oxygens_on_Hf": 0.25}, "Sn": {"effective_coordination_number": 4.73, "oxygen_bond_angstrom": 2.012, "share_of_its_oxygens_on_Si": 0.33, "share_of_its_oxygens_on_Hf": 0.58}}, "Si_O_Si_bridges": 42, "oxygens_on_one_Si": 12, "O_O_bonds": 0}, "structure_from_the_learned_potentials": {"cell_angstrom": [10.5, 10.5, 29.0], "elements": "O Si O Si O O O Si O O Si Si O O Si Si O Si O Si O O O O O O Si O O Si Si O Si O O O O O O O O O Si O Si Si Si Si O O O O O O O O Si Si O O O O Si Si O O Si O O O O Si O O Hf O Hf O O O O O O O Hf Hf O Hf O O O O O O O O O O O Hf O Hf O O O Hf Hf O Hf O Hf O O O O Hf O O O O O Hf Hf Hf O Hf O Hf O O O O O Hf Hf O Hf Hf Hf O Hf O Hf O O O O O O Sn O O O O O Sn Sn Sn Na Sn O Sn O O Na", "tags": "100110101110011100010110001110011100100000011001011110001000101100111110121121111111111222122111222222212111222122212121222111112221211222211122111111111111111111111", "positions_angstrom": [[1.045, 9.649, 13.247], [8.084, 5.656, 6.604], [2.458, 1.23, 7.8], [1.351, 2.231, 11.055], [4.569, 6.201, 9.879], [4.621, 7.228, 5.509], [2.165, 3.064, 9.898], [8.967, 0.831, 7.188], [8.31, 0.277, 13.068], [5.717, 8.313, 10.429], [3.455, 3.69, 12.635], [7.81, 8.662, 6.805], [7.625, 8.585, 8.438], [7.503, 6.498, 10.303], [2.123, 6.609, 12.341], [6.662, 9.272, 9.556], [8.011, 5.58, 8.232], [2.859, 3.557, 5.771], [8.404, 7.239, 6.277], [10.482, 5.331, 14.103], [5.014, 1.647, 7.246], [9.483, 4.414, 13.171], [5.992, 1.339, 12.253], [6.356, 9.006, 6.173], [0.539, 3.223, 7.968], [4.599, 8.04, 7.972], [6.131, 2.656, 11.277], [9.424, 4.821, 10.524], [0.695, 6.445, 13.101], [5.016, 5.669, 5.923], [3.93, 6.607, 8.398], [7.336, 10.229, 10.681], [1.23, 7.384, 9.275], [2.844, 5.155, 12.291], [9.648, 1.973, 6.239], [4.716, 5.544, 7.501], [1.272, 0.73, 10.426], [10.43, 6.488, 8.956], [6.643, 5.344, 5.839], [5.637, 10.237, 8.762], [2.336, 6.854, 8.156], [2.965, 3.714, 7.382], [6.07, 1.26, 8.393], [7.618, 3.265, 11.585], [5.928, 6.706, 10.685], [10.417, 3.417, 6.45], [4.815, 8.59, 6.443], [6.924, 0.006, 12.234], [9.85, 0.458, 8.482], [9.82, 9.576, 10.878], [6.069, 9.35, 12.954], [2.375, 2.492, 12.287], [1.858, 7.18, 10.798], [3.967, 4.629, 5.176], [7.546, 1.38, 7.746], [0.984, 8.976, 9.048], [9.218, 10.22, 18.516], [3.644, 0.997, 6.658], [3.87, 9.921, 6.228], [9.304, 4.615, 6.219], [4.867, 3.54, 11.791], [1.226, 3.705, 5.467], [8.878, 5.956, 9.531], [9.18, 3.769, 11.716], [8.76, 9.914, 6.4], [3.258, 1.998, 5.411], [0.172, 10.228, 9.704], [6.229, 0.25, 15.713], [5.976, 2.232, 9.714], [9.563, 6.155, 15.152], [10.324, 2.632, 11.434], [2.073, 2.758, 8.334], [1.14, 4.474, 14.822], [3.204, 9.096, 22.002], [9.419, 7.692, 16.42], [2.397, 0.104, 18.223], [1.452, 7.982, 22.288], [10.172, 4.967, 19.557], [3.823, 5.277, 16.508], [5.801, 8.638, 17.535], [1.525, 2.56, 19.982], [7.765, 2.307, 15.101], [5.015, 0.553, 18.663], [2.987, 7.744, 13.14], [4.74, 10.256, 16.817], [3.503, 6.494, 19.712], [3.292, 7.547, 18.001], [10.203, 0.069, 23.391], [8.452, 4.166, 23.817], [4.95, 4.166, 23.824], [8.761, 8.873, 14.706], [8.454, 1.36, 23.766], [1.455, 9.42, 23.814], [8.283, 7.046, 17.89], [7.799, 10.324, 19.299], [3.503, 4.62, 19.148], [10.202, 9.096, 22.001], [8.451, 9.418, 23.817], [4.952, 6.609, 23.767], [3.204, 5.316, 23.393], [10.2, 1.319, 21.806], [3.204, 0.065, 23.393], [1.449, 6.61, 23.76], [8.438, 2.533, 20.13], [1.448, 1.362, 23.763], [3.205, 1.934, 19.053], [10.024, 6.853, 19.553], [10.172, 0.922, 15.256], [6.703, 0.067, 23.393], [3.205, 3.846, 22.002], [8.451, 2.73, 22.291], [5.589, 6.156, 18.48], [6.698, 3.847, 22.003], [3.204, 1.319, 21.811], [4.953, 9.417, 23.82], [10.155, 3.048, 19.203], [6.697, 6.57, 21.811], [4.946, 7.871, 20.212], [6.7, 9.098, 22.001], [1.634, 2.665, 17.161], [10.202, 6.568, 21.806], [8.451, 7.982, 22.29], [6.701, 5.315, 23.395], [1.659, 8.631, 18.212], [4.944, 2.677, 20.022], [1.058, 0.843, 16.563], [1.586, 7.488, 20.011], [6.682, 7.776, 19.143], [1.455, 4.168, 23.816], [3.204, 6.569, 21.809], [4.956, 1.36, 23.769], [1.014, 9.08, 16.239], [8.454, 6.607, 23.761], [5.182, 4.128, 18.042], [4.979, 6.954, 16.526], [10.204, 3.844, 22.002], [4.952, 7.979, 22.292], [1.454, 2.73, 22.289], [10.203, 5.316, 23.39], [9.613, 3.644, 17.358], [6.659, 1.491, 19.661], [10.298, 9.153, 19.069], [4.952, 2.729, 22.293], [6.701, 1.321, 21.809], [2.876, 0.402, 15.516], [0.408, 7.065, 17.654], [8.772, 9.702, 17.017], [6.393, 7.11, 15.188], [6.791, 2.794, 18.107], [9.699, 9.193, 12.82], [8.589, 7.615, 12.406], [3.957, 8.553, 15.698], [8.355, 7.74, 20.253], [6.31, 4.691, 16.394], [4.078, 2.631, 17.214], [8.255, 0.342, 15.283], [2.357, 9.094, 14.614], [2.69, 3.799, 15.884], [3.609, 9.065, 11.266], [6.929, 7.597, 13.432], [10.095, 1.062, 18.208], [7.905, 3.582, 16.554], [3.775, 3.466, 14.216], [5.804, 6.421, 12.263], [5.593, 2.224, 14.547]]}, "structure_after_r2SCAN": {"cell_angstrom": [10.5, 10.5, 29.0], "elements": "O Si O Si O O O Si O O Si Si O O Si Si O Si O Si O O O O O O Si O O Si Si O Si O O O O O O O O O Si O Si Si Si Si O O O O O O O O Si Si O O O O Si Si O O Si O O O O Si O O Hf O Hf O O O O O O O Hf Hf O Hf O O O O O O O O O O O Hf O Hf O O O Hf Hf O Hf O Hf O O O O Hf O O O O O Hf Hf Hf O Hf O Hf O O O O O Hf Hf O Hf Hf Hf O Hf O Hf O O O O O O Sn O O O O O Sn Sn Sn Na Sn O Sn O O Na", "tags": "100110101110011100010110001110011100100000011001011110001000101100111110121121111111111222122111222222212111222122212121222111112221211222211122111111111111111111111", "positions_angstrom": [[1.161, 9.548, 13.182], [8.084, 5.656, 6.604], [2.458, 1.23, 7.8], [1.392, 2.18, 11.02], [4.591, 6.19, 9.879], [4.621, 7.228, 5.509], [2.177, 3.08, 9.892], [8.967, 0.831, 7.188], [8.301, 0.248, 13.032], [5.783, 8.266, 10.413], [3.448, 3.631, 12.613], [7.81, 8.662, 6.805], [7.625, 8.585, 8.438], [7.523, 6.376, 10.343], [2.081, 6.508, 12.246], [6.665, 9.27, 9.543], [8.011, 5.58, 8.232], [2.859, 3.557, 5.771], [8.404, 7.239, 6.277], [10.408, 5.3, 13.93], [5.014, 1.647, 7.246], [9.449, 4.315, 13.043], [5.946, 1.254, 12.203], [6.356, 9.006, 6.173], [0.539, 3.223, 7.968], [4.599, 8.04, 7.972], [6.114, 2.597, 11.27], [9.446, 4.679, 10.402], [0.604, 6.408, 12.914], [5.016, 5.669, 5.923], [3.93, 6.607, 8.398], [7.355, 10.23, 10.641], [1.231, 7.389, 9.257], [2.784, 5.047, 12.193], [9.648, 1.973, 6.239], [4.716, 5.544, 7.501], [1.367, 0.716, 10.333], [10.43, 6.488, 8.956], [6.643, 5.344, 5.839], [5.637, 10.237, 8.762], [2.336, 6.854, 8.156], [2.965, 3.714, 7.382], [6.07, 1.26, 8.393], [7.628, 3.143, 11.511], [5.958, 6.662, 10.7], [10.417, 3.417, 6.45], [4.815, 8.59, 6.443], [6.942, -0.038, 12.194], [9.85, 0.458, 8.482], [9.854, 9.703, 10.904], [6.094, 9.291, 12.918], [2.408, 2.394, 12.264], [1.878, 7.131, 10.737], [3.967, 4.629, 5.176], [7.546, 1.38, 7.746], [0.984, 8.976, 9.048], [9.151, 10.12, 18.348], [3.644, 0.997, 6.658], [3.87, 9.921, 6.228], [9.304, 4.615, 6.219], [4.878, 3.506, 11.798], [1.226, 3.705, 5.467], [8.9, 5.903, 9.528], [9.184, 3.645, 11.609], [8.76, 9.914, 6.4], [3.258, 1.998, 5.411], [0.206, 10.246, 9.688], [6.17, 0.007, 15.765], [5.926, 2.229, 9.696], [9.411, 6.049, 14.938], [10.346, 2.522, 11.369], [2.073, 2.758, 8.334], [1.135, 4.558, 14.623], [3.046, 9.098, 21.764], [8.836, 7.398, 16.277], [2.181, 0.038, 18.075], [1.294, 7.984, 22.049], [10.2, 4.853, 19.296], [3.598, 5.271, 16.486], [5.832, 8.334, 17.479], [1.356, 2.431, 19.728], [7.479, 2.144, 14.975], [4.875, 0.34, 18.61], [3.006, 7.56, 13.066], [4.689, 9.885, 16.816], [3.299, 6.511, 19.488], [3.197, 7.685, 17.81], [10.044, 0.071, 23.152], [8.293, 4.168, 23.578], [4.792, 4.168, 23.585], [8.598, 8.762, 14.568], [8.296, 1.362, 23.527], [1.296, 9.422, 23.576], [7.995, 6.59, 17.882], [7.763, 10.364, 19.125], [3.24, 4.621, 19.114], [10.043, 9.098, 21.762], [8.293, 9.42, 23.578], [4.793, 6.611, 23.528], [3.045, 5.318, 23.154], [10.041, 1.321, 21.567], [3.046, 0.067, 23.154], [1.291, 6.612, 23.521], [8.276, 2.553, 19.875], [1.29, 1.364, 23.524], [3.062, 1.596, 19.146], [9.87, 6.72, 19.334], [10.045, 0.688, 15.069], [6.544, 0.069, 23.154], [3.046, 3.848, 21.763], [8.292, 2.732, 22.052], [5.349, 5.96, 18.457], [6.54, 3.849, 21.764], [3.046, 1.321, 21.572], [4.794, 9.419, 23.581], [9.992, 2.957, 18.901], [6.538, 6.572, 21.572], [4.744, 7.889, 20.016], [6.541, 9.1, 21.762], [1.226, 2.628, 16.623], [10.044, 6.57, 21.568], [8.292, 7.984, 22.052], [6.542, 5.317, 23.156], [1.436, 8.559, 17.973], [4.803, 2.622, 19.845], [1.014, 0.733, 16.313], [1.394, 7.363, 19.749], [6.52, 7.468, 19.183], [1.297, 4.17, 23.578], [3.045, 6.571, 21.57], [4.797, 1.362, 23.53], [1.129, 9.01, 16.016], [8.295, 6.609, 23.522], [4.845, 3.974, 18.077], [5.099, 6.673, 16.407], [10.045, 3.846, 21.763], [4.794, 7.981, 22.053], [1.296, 2.732, 22.05], [10.045, 5.318, 23.151], [9.288, 3.605, 17.156], [6.556, 1.397, 19.461], [10.24, 9.154, 19.01], [4.793, 2.731, 22.054], [6.542, 1.323, 21.57], [3.079, 0.176, 15.409], [0.021, 7.128, 17.398], [8.665, 9.443, 16.919], [6.798, 6.972, 15.258], [6.505, 2.649, 17.881], [9.778, 9.206, 12.815], [8.644, 7.685, 12.229], [4.166, 8.232, 15.434], [8.278, 7.773, 20.033], [5.993, 4.621, 16.301], [3.661, 2.554, 17.313], [8.134, 0.225, 15.228], [2.484, 8.892, 14.53], [2.535, 3.796, 15.786], [3.908, 8.995, 11.505], [7.08, 7.578, 13.411], [9.972, 0.961, 17.882], [7.575, 3.479, 16.375], [3.735, 3.417, 14.198], [5.838, 6.439, 12.297], [5.187, 1.693, 14.504]]}, "run_times": ["melt and quench of 2 cells with the learned potential PET-MAD, 64 runs (165 atoms): 2,116 to 9,102 s each on 4 vCPUs (AMD EPYC, Intel Xeon).", "r²SCAN relaxation, 128 runs (165 atoms): 138 to 1,027 s each on 16 vCPUs (AMD EPYC, Intel Xeon).", "HSE06 single point, 4 runs (165 atoms): 750 to 912 s each on 16 vCPUs (Intel Xeon)."]}